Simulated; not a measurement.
{"formula": "K4RuH6", "space_group": "R-3c", "property": "relaxed structure and formation energy", "method": {"name": "r²SCAN", "program": "dft", "known_error": "On compounds other than oxides and halides in our tests, it missed measured formation enthalpies by 0.06 eV per atom and volumes by 1.6% on average. Its competing phases and elements may have used any of our builds. Put on one zero, their energies agreed within 0.13 meV per atom in nine of ten, but about one magnetic run in fifty ended in another state."}, "notes": ["A learned potential took the relaxation's first steps, and DFT finished it. No distortion of lower symmetry was looked for, except any that an order of spins or orbitals brings, so the crystal may be unstable against one.", "The hull is built from a list of measured and predicted phases of these elements, in the same method. Most of those were relaxed by a learned potential and then loosely by DFT, which in a few left the potential's cell as it was.", "In our tests the cohesive energies of 22 transition metals missed by 0.4 eV per atom on average, and a compound carries its elements' errors in proportion.", "The formation energy leaves out zero-point energy, which matters with so much hydrogen.", "A label such as K1 counts that element's sites, in the structure's order.", "The formation energy is relative to bcc K, hcp Ru and H₂ molecules.", "Our list of phases has no other structure of this formula, so none was compared.", "The gap in r²SCAN is typically 20 to 30% too narrow, by our tests."], "structure": {"cell": {"a": 10.131, "c": 12.896}, "sites": [["K", "6a", 0, 0, 0.25], ["K", "18e", 0.3711, 0, 0.25], ["Ru", "6b", 0, 0, 0], ["H", "36f", 0.0191, 0.1514, 0.4216]], "relaxed_in": "r²SCAN", "before_relaxation": {"source": "a calculated one from the Alexandria database", "space_group": "R-3c", "cell": {"a": 10.126, "c": 12.839}, "sites": [["K", "6a", 0, 0, 0.25], ["K", "18e", 0.3687, 0, 0.25], ["Ru", "6b", 0, 0, 0], ["H", "36f", 0.0189, 0.1523, 0.4216]]}}, "values": {"formation_energy_eV_per_atom": -0.287, "energy_above_hull_meV_per_atom": 17, "cohesive_energy_eV_per_atom": 2.44, "band_gap_eV": 1.28, "gap_is_direct": true, "least_direct_gap_eV": 1.28, "density_g_per_cm3": 2.29, "volume_Å3_per_atom": 17.37, "magnetic_order": "none", "dimensions_of_bonding": 3, "is_polar": false, "nearest_neighbours_Å": {"Ru–H": 1.76, "K–H": 2.64}, "neighbours": {"K1": "6 H at 2.64 Å", "K2": "8 H (6 at 2.73 to 2.80 and 2 at 3.21 Å)", "Ru": "6 H at 1.76 Å [RuH₆ octahedron]", "H": "1 Ru at 1.76 Å and 5 K (4 at 2.64 to 2.80 and 1 at 3.21 Å)"}, "shortest_distances_of_other_pairs_Å": {"K–Ru": 3.22, "K–K": 3.76}, "lowest_mixture_of_other_formulas": [{"formula": "K3RuH7", "space_group": "P4_2/mnm", "share_of_atoms": 0.5, "formation_energy_eV_per_atom": -0.343, "structure_is_by_analogy": true}, {"formula": "KH", "space_group": "Fm-3m", "share_of_atoms": 0.455, "formation_energy_eV_per_atom": -0.292, "structure_is_from": "the Materials Project"}, {"formula": "Ru", "share_of_atoms": 0.045}], "energy_above_that_mixture_meV_per_atom": 17}, "notes_on_the_results": {"notes": ["The relaxed crystal is itself among the listed phases, one built by analogy with a form of Na₄RuH₆.", "No moments survive from a start with parallel spins.", "The band gap is direct, at Γ."]}, "run_times": {"relaxation_and_ground_state": ["The learned potential PET-MAD, first guess at the structure, which DFT may not use (22 atoms): 14 s on 4 vCPUs (Intel Xeon).", "r²SCAN single point, 2 runs (22 atoms): 11 s (108 k-points) and 26 s (32 k-points, spin-polarised) on 4 vCPUs (Intel Xeon).", "r²SCAN relaxation (22 atoms, 32 k-points, 6 steps): 7 s on 16 vCPUs (Intel Xeon).", "r²SCAN single point with band energies (22 atoms, 32 k-points, bands at 23 k-points): 6 s on 16 vCPUs (Intel Xeon).", "r²SCAN single point with band energies (22 atoms, 32 k-points, bands at 3 k-points): 10 s on 4 vCPUs (Intel Xeon).", "Together these used 7.5 vCPU-minutes."]}}